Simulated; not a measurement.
{"formula": "Sr2NbMoO6", "space_group": "P2_1/c", "property": "altermagnetism and spin splitting", "method": {"name": "r²SCAN+U (U = 2.7 eV on Mo)", "program": "dft", "known_error": "Its classing of a given order agreed with a second analysis for all 137 antiferromagnets in our tests, and r²SCAN overstated the largest splitting by 40% in the one metal that we set against photoemission (Yang et al., arXiv:2405.12575)."}, "notes": ["These values belong to the calculated collinear order, which may well not be the real one, and another order would have others.", "The remaining notes are on the crystal's structure and ground state.", "The gap in r²SCAN+U may be too narrow, but a U on Mo or W can also open a gap in a crystal that is really a metal.", "r²SCAN+U can choose the wrong magnetic order, or give one to a crystal that really has none."], "caution": "The crystal's structure or ground state is in some doubt; see the notes after the results.", "values": {"is_altermagnet": true, "largest_spin_moment_within_a_sphere_μB": 1.64, "wave_type": "d", "mean_splitting_in_the_top_1_eV_of_filled_states_eV": 0.009, "mean_splitting_in_the_bottom_1_eV_of_empty_states_eV": 0.013, "largest_splitting_in_those_filled_states_eV": 0.048, "is_clearly_below_other_sorts_of_order": null, "best_other_order_less_best_altermagnet_meV_per_magnetic_atom": 0.6}, "structure": {"cell": {"a": 5.701, "b": 5.706, "c": 9.868, "beta": 125.21}, "sites": [["Sr", "4e", 0.2468, 0.0238, 0.7503], ["Nb", "2a", 0, 0, 0], ["Mo", "2d", 0.5, 0, 0.5], ["O", "4e", 0.1796, 0.2255, 0.469], ["O", "4e", 0.244, 0.7117, 0.4704], ["O", "4e", 0.3009, 0.0109, 0.2428]], "relaxed_in": "r²SCAN+U (U = 2.7 eV on Mo)", "starting_structure": "a calculated one from the Alexandria database"}, "ground_state": {"method": "r²SCAN+U", "program": "dft", "energy_above_hull_meV_per_atom": 0, "magnetic_order": "antiferromagnetic"}, "notes_on_the_results": {"notes": ["In the calculated order, spins are opposed in 2/3 of the Mo–Mo pairs at 5.70 Å and in none at 8.06 Å. The real crystal's pattern can be another.", "It is an altermagnet, of d-wave type. No translation or inversion takes one spin's atoms to the other's, but a twofold screw rotation does. So the two spins' bands are split, with a sign that changes across two surfaces through Γ. Of the orders that were searched, the best that isn't an altermagnet lies 1.1 meV per Mo higher. That compares the best order of each sort on the structure and k-points of the search's rougher runs, and so leaves out what each gains by relaxing. The two oppose about the same shares of the near pairs of spins, so a list of orders by those shares may show them as one. An order that alternates from cell to cell is no altermagnet. For each of the 7 distinct ways to double the cell, the one that is most like this order was also run, with no atom moved from this order's own relaxed structure. The lowest of those, which alternates across the (110) planes, lies 0.6 meV per Mo higher. The energy that is given for the best other order counts the lowest of the doubled cells too.", "The splittings leave out spin–orbit coupling, and are between each band and the same band of the other spin at its k-point. A mean splitting is over a mesh of 251 k-points that is skewed to keep off the planes where symmetry allows no splitting. The largest splitting found in the top 1 eV of the filled states is 0.048 eV, between −0.47 and −0.43 eV from the valence top, at a point near k = (0.1, 0.4, 0.02). Bands are paired in order of energy, which understates a splitting where they cross. Here k is in the reciprocal axes of the conventional cell.", "The remaining notes are on the crystal's structure and ground state.", "The lowest calculated mixture of competing phases rests on the fitted energy of Mo, with which that metal's compounds are usually off by 0.1 eV for each of its atoms, and seldom by over 0.3. Alloys and other metal-rich compounds of Mo are left out in r²SCAN+U, and one of them might lower the mixture."]}, "run_times": {"this_property": ["r²SCAN+U single point with band energies (20 atoms, 150 k-points, bands at 125 k-points, spin-polarised): 37 s on 16 vCPUs (AMD EPYC).", "r²SCAN+U single point, 8 runs (spin-polarised): from 18 s (20 atoms, 96 k-points) to 54 s (40 atoms, 48 k-points) on 16 vCPUs (AMD EPYC), summing to 5.4 min.", "Together these used 97 vCPU-minutes."]}}